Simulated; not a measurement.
{"series": "The ions of MoCl3X2, in the gas", "what_changes": "the ligand X", "about": "These values are gathered from the members' own records, and the series may have further members that aren't given here. A pair of members is compared in the methods that have both. The methods disagree on it if two put it in opposite orders, each by more than any stated margin, and it's otherwise too close to tell if one is within that margin. Signs are counted likewise. A percentage is null where the mean size is within the margin. Agreement between methods doesn't show that they're right.", "quantities": [{"quantity": "the vertical ionisation energy, in eV", "methods_and_checks": ["Single points in PySCF, in a triple-zeta basis with diffuse functions (quadruple zeta for CCSD(T)), on ωB97X-D3(BJ) structures, with a shared spin–orbit shift and, unless the value is vertical, zero-point energy. A member may never have been made. The check that follows covers only the members that are marked as within it. On 24 measured vertical ionisation energies of transition metals' compounds (d⁰ and d¹⁰ halides and oxides, metallocenes and two carbonyls), ωB97M-V is off by a mean of 0.22 eV (2.3%), which passes the limit of 5% that was set beforehand, as do its trends."], "members": [{"member": "MoH2Cl3 (X = H)", "ωB97M-V": 9.14, "PBE0-D3(BJ)": 9.01, "r²SCAN-D4": 8.78, "B2GP-PLYP-D3(BJ)": 8.81, "CCSD(T)": 8.93}, {"member": "MoF2Cl3 (X = F)", "note": "ωB97M-V is 0.41 eV from CCSD(T) for this value, so the main value is unsure. CCSD(T) is unsure, since its triples move it by 0.76 eV for this value.", "ωB97M-V": 10.07, "PBE0-D3(BJ)": 9.76, "r²SCAN-D4": 9.33, "B2GP-PLYP-D3(BJ)": 9.38, "CCSD(T)": 9.66}, {"member": "MoCl3Br2 (X = Br)", "note": "ωB97M-V is 0.41 eV from CCSD(T) for this value, so the main value is unsure. CCSD(T) is unsure, since its triples move it by 0.62 eV for this value.", "ωB97M-V": 9.38, "PBE0-D3(BJ)": 9.04, "r²SCAN-D4": 8.68, "B2GP-PLYP-D3(BJ)": 8.64, "CCSD(T)": 8.97}], "agreement": {"margin": 0.05, "all methods": {"on_each_member's_sign": {"agree": 3, "disagree": 0}, "on_each_pair's_order": {"agree": 2, "disagree": 1}}, "PBE0-D3(BJ) against ωB97M-V": {"on_each_member's_sign": {"agree": 3, "disagree": 0}, "on_each_pair's_order": {"agree": 2, "disagree": 0, "too_close_to_tell": 1}, "mean_difference": -0.26, "mean_absolute_difference_as_percent_of_the_mean_size": 2.7, "mean_absolute_difference_in_changes_between_members_as_percent_of_their_mean_size": 22.6}, "r²SCAN-D4 against ωB97M-V": {"on_each_member's_sign": {"agree": 3, "disagree": 0}, "on_each_pair's_order": {"agree": 2, "disagree": 1}, "mean_difference": -0.6, "mean_absolute_difference_as_percent_of_the_mean_size": 6.3, "mean_absolute_difference_in_changes_between_members_as_percent_of_their_mean_size": 40.9}, "B2GP-PLYP-D3(BJ) against ωB97M-V": {"on_each_member's_sign": {"agree": 3, "disagree": 0}, "on_each_pair's_order": {"agree": 2, "disagree": 1}, "mean_difference": -0.587, "mean_absolute_difference_as_percent_of_the_mean_size": 6.2, "mean_absolute_difference_in_changes_between_members_as_percent_of_their_mean_size": 44.1}, "CCSD(T) against ωB97M-V": {"on_each_member's_sign": {"agree": 3, "disagree": 0}, "on_each_pair's_order": {"agree": 2, "disagree": 0, "too_close_to_tell": 1}, "mean_difference": -0.343, "mean_absolute_difference_as_percent_of_the_mean_size": 3.6, "mean_absolute_difference_in_changes_between_members_as_percent_of_their_mean_size": 21.5}}}, {"quantity": "the adiabatic ionisation energy, in eV", "methods_and_checks": ["Single points in PySCF, in a triple-zeta basis with diffuse functions (quadruple zeta for CCSD(T)), on ωB97X-D3(BJ) structures, with a shared spin–orbit shift and, unless the value is vertical, zero-point energy. A member may never have been made. Each ion has the lowest form that any start reached. Other isomers weren't searched for, and may lie lower. The check that follows covers only the members that are marked as within it. On 23 measured adiabatic ionisation energies of transition metals' compounds (small oxides, carbonyls, Cp compounds and three monofluorides), ωB97M-V is off by a mean of 0.22 eV (2.9%), which passes the limit of 5% that was set beforehand, as do its trends."], "members": [{"member": "MoH2Cl3 (X = H)", "note": "MoH2Cl3⁺ has 1 new H–H contact at a bonding distance (0.80 Å). So this value isn't comparable with an intact ion's.", "ωB97M-V": 8.44, "PBE0-D3(BJ)": 8.36, "r²SCAN-D4": 8.33, "B2GP-PLYP-D3(BJ)": 8.35, "CCSD(T)": 8.47}, {"member": "MoF2Cl3 (X = F)", "ωB97M-V": 9.57, "PBE0-D3(BJ)": 9.35, "r²SCAN-D4": 9.04, "B2GP-PLYP-D3(BJ)": 9.12, "CCSD(T)": 9.34}, {"member": "MoCl3Br2 (X = Br)", "note": "The triplet of MoCl3Br2⁺ lies too close to its singlet to be sure of its spin.", "ωB97M-V": 9.29, "PBE0-D3(BJ)": 8.97, "r²SCAN-D4": 8.7, "B2GP-PLYP-D3(BJ)": 8.65, "CCSD(T)": 8.97}], "agreement": {"margin": 0.05, "all methods": {"on_each_member's_sign": {"agree": 3, "disagree": 0}, "on_each_pair's_order": {"agree": 3, "disagree": 0}}, "PBE0-D3(BJ) against ωB97M-V": {"on_each_member's_sign": {"agree": 3, "disagree": 0}, "on_each_pair's_order": {"agree": 3, "disagree": 0}, "mean_difference": -0.207, "mean_absolute_difference_as_percent_of_the_mean_size": 2.3, "mean_absolute_difference_in_changes_between_members_as_percent_of_their_mean_size": 21.2}, "r²SCAN-D4 against ωB97M-V": {"on_each_member's_sign": {"agree": 3, "disagree": 0}, "on_each_pair's_order": {"agree": 3, "disagree": 0}, "mean_difference": -0.41, "mean_absolute_difference_as_percent_of_the_mean_size": 4.5, "mean_absolute_difference_in_changes_between_members_as_percent_of_their_mean_size": 42.5}, "B2GP-PLYP-D3(BJ) against ωB97M-V": {"on_each_member's_sign": {"agree": 3, "disagree": 0}, "on_each_pair's_order": {"agree": 3, "disagree": 0}, "mean_difference": -0.393, "mean_absolute_difference_as_percent_of_the_mean_size": 4.3, "mean_absolute_difference_in_changes_between_members_as_percent_of_their_mean_size": 48.7}, "CCSD(T) against ωB97M-V": {"on_each_member's_sign": {"agree": 3, "disagree": 0}, "on_each_pair's_order": {"agree": 3, "disagree": 0}, "mean_difference": -0.173, "mean_absolute_difference_as_percent_of_the_mean_size": 2.1, "mean_absolute_difference_in_changes_between_members_as_percent_of_their_mean_size": 31.0}}}, {"quantity": "the adiabatic electron affinity, in eV", "methods_and_checks": ["Single points in PySCF, in a triple-zeta basis with diffuse functions (quadruple zeta for CCSD(T)), on ωB97X-D3(BJ) structures, with a shared spin–orbit shift and, unless the value is vertical, zero-point energy. A member may never have been made. Each ion has the lowest form that any start reached. Other isomers weren't searched for, and may lie lower. The check that follows covers only the members that are marked as within it. On 36 measured adiabatic electron affinities of transition metals' compounds (mostly oxides and carbonyls, with only two halides), ωB97M-V is off by a mean of 0.20 eV (9.8%), which passes the limit of 12% that was set beforehand, as do its trends."], "members": [{"member": "MoH2Cl3 (X = H)", "ωB97M-V": 2.7, "PBE0-D3(BJ)": 2.56, "r²SCAN-D4": 2.51, "B2GP-PLYP-D3(BJ)": 2.54, "CCSD(T)": 2.65}, {"member": "MoF2Cl3 (X = F)", "ωB97M-V": 4.13, "PBE0-D3(BJ)": 3.87, "r²SCAN-D4": 3.61, "B2GP-PLYP-D3(BJ)": 3.84, "CCSD(T)": 4.01}, {"member": "MoCl3Br2 (X = Br)", "ωB97M-V": 4.46, "PBE0-D3(BJ)": 4.16, "r²SCAN-D4": 3.96, "B2GP-PLYP-D3(BJ)": 3.97, "CCSD(T)": 4.23}], "agreement": {"margin": 0.05, "all methods": {"on_each_member's_sign": {"agree": 3, "disagree": 0}, "on_each_pair's_order": {"agree": 3, "disagree": 0}}, "PBE0-D3(BJ) against ωB97M-V": {"on_each_member's_sign": {"agree": 3, "disagree": 0}, "on_each_pair's_order": {"agree": 3, "disagree": 0}, "mean_difference": -0.233, "mean_absolute_difference_as_percent_of_the_mean_size": 6.2, "mean_absolute_difference_in_changes_between_members_as_percent_of_their_mean_size": 9.1}, "r²SCAN-D4 against ωB97M-V": {"on_each_member's_sign": {"agree": 3, "disagree": 0}, "on_each_pair's_order": {"agree": 3, "disagree": 0}, "mean_difference": -0.403, "mean_absolute_difference_as_percent_of_the_mean_size": 10.7, "mean_absolute_difference_in_changes_between_members_as_percent_of_their_mean_size": 18.7}, "B2GP-PLYP-D3(BJ) against ωB97M-V": {"on_each_member's_sign": {"agree": 3, "disagree": 0}, "on_each_pair's_order": {"agree": 3, "disagree": 0}, "mean_difference": -0.313, "mean_absolute_difference_as_percent_of_the_mean_size": 8.3, "mean_absolute_difference_in_changes_between_members_as_percent_of_their_mean_size": 18.7}, "CCSD(T) against ωB97M-V": {"on_each_member's_sign": {"agree": 3, "disagree": 0}, "on_each_pair's_order": {"agree": 3, "disagree": 0}, "mean_difference": -0.133, "mean_absolute_difference_as_percent_of_the_mean_size": 3.5, "mean_absolute_difference_in_changes_between_members_as_percent_of_their_mean_size": 10.2}}}, {"quantity": "the peak of the total cross section for ionisation by electrons, in Å²", "methods_and_checks": ["The binary-encounter-Bethe (BEB) model, on PySCF's Hartree–Fock orbitals with its threshold moved to DFT's ionisation energy, or on G₀W₀'s levels from ωB97X-D3(BJ). Both have core potentials beyond Ne. On 1 measured peak cross section of a transition metal's compound, BEB on Hartree–Fock's levels is off by 0.30 Å² (2.0%), but that is too few to judge."], "members": [{"member": "MoH2Cl3 (X = H)", "BEB on Hartree–Fock's levels": 14.0, "BEB on G₀W₀'s levels": 16.2}, {"member": "MoF2Cl3 (X = F)", "BEB on Hartree–Fock's levels": 13.8, "BEB on G₀W₀'s levels": 16.5}, {"member": "MoCl3Br2 (X = Br)", "BEB on Hartree–Fock's levels": 20.1, "BEB on G₀W₀'s levels": 23.8}], "agreement": {"BEB on G₀W₀'s levels against BEB on Hartree–Fock's levels": {"on_each_member's_sign": {"agree": 3, "disagree": 0}, "on_each_pair's_order": {"agree": 2, "disagree": 1}, "mean_difference": 2.87, "mean_absolute_difference_as_percent_of_the_mean_size": 18.0, "mean_absolute_difference_in_changes_between_members_as_percent_of_their_mean_size": 23.8}}}, {"quantity": "the mean static electronic polarisability, in Å³", "methods_and_checks": ["ωB97M-V without its VV10 term, in PySCF, with all electrons in x2c-TZVPPall and diffuse functions. The polarisability is the electronic part alone, from the dipole in small static fields. The check that follows covers only the members that are marked as within it. On 16 measured polarisabilities (of hydrides, halides, three metallocenes and OsO4), ωB97M-V is off by a mean of 0.31 Å³ (3.6%), which passes the limit of 6% that was set beforehand, as do its trends."], "members": [{"member": "MoH2Cl3 (X = H)", "ωB97M-V": 13.1}, {"member": "MoF2Cl3 (X = F)", "ωB97M-V": 13.6}, {"member": "MoCl3Br2 (X = Br)", "ωB97M-V": 20.5}]}]}